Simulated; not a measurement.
{"formula": "Sm(HSeO3)(SeO3)·2H2O", "space_group": "P2_12_12_1", "property": "orbital make-up of the electronic states", "method": {"name": "r²SCAN+rVV10, with Löwdin's projections of the states", "program": "our DFT code", "known_error": "In our tests on 61 crystals, our DFT code and VASP agreed within 0.05 eV on a centre and 1 point on a share nine times in ten, but another choice of orbitals often changes a share by 10 to 60% of itself, and typically moves a centre by 0.1 eV, or by 0.3 for an early metal's d and 0.7 for a metal's p."}, "notes": ["Our DFT code projects the states on free atoms' orbitals, made orthogonal by Löwdin's method, and our own script averages over energy, so counts and shares are approximate.", "A shell's centre is the mean energy of the middle 80% of its filled states, over all its element's atoms, and its marks are the means around their 10% and 90% points. Its count includes its share of the bonds, so a formally empty shell has one too.", "What a shell has below the lowest energy that is counted, as in the 2s bands of N, O and F, is left out, so its count can be short.", "Energies are from the valence-band top, and states are counted down to −12 eV. A shell may have gaps between its marks, so its centre is a mean and needn't be a level. Weight in a distant band can pull a mark far out, and the centre too.", "The shares of the highest filled and the lowest empty state are means over any states that are degenerate with them. Those within 0.3 eV can differ, since a flatter band nearby can outweigh that state.", "The rest of the states lies in shells that aren't named, such as most elements' outer s, or in no orbital, as between the atoms. Most metals' empty p shells aren't projected on, so their neighbours' counts and shares take in part of that weight.", "The d shell of Sm is wide enough to take in part of the neighbours' states, so its weight in the filled states can be too high.", "These states are calculated without spin–orbit coupling, which would split Se 4p.", "The remaining notes are on the crystal's structure and ground state.", "Sm is calculated as trivalent, with its 4f electrons held in the core, so their moment and levels are left out. Its PAW file is pslibrary's, regenerated with an added f projector that was set by agreement with VASP.", "Sm's empty 4f level may really lie below the conduction band, and narrow the gap.", "The gap in r²SCAN+rVV10 is usually too narrow, unless a real 4f level lies inside it."], "caution": "The crystal's structure or ground state is in some doubt; see the notes after the results.", "structure": {"cell": {"a": 6.717, "b": 6.994, "c": 16.062}, "sites": [["Sm", "4a", 0.124, 0.1637, 0.2184], ["H", "4a", -0.0469, 0.7154, 0.611], ["H", "4a", -0.0114, 0.9022, 0.9507], ["H", "4a", 0.0506, 0.473, 0.087], ["H", "4a", 0.1106, 0.2857, 0.0357], ["H", "4a", 0.2159, 0.0785, 0.9137], ["Se", "4a", 0.136, 0.368, 0.4237], ["Se", "4a", 0.1562, 0.3262, 0.7254], ["O", "4a", 0.0282, 0.8417, 0.7034], ["O", "4a", 0.0773, 0.9703, 0.1052], ["O", "4a", 0.0567, 0.2824, 0.5226], ["O", "4a", 0.1285, 0.355, 0.0882], ["O", "4a", 0.0972, 0.1398, 0.9358], ["O", "4a", 0.1321, 0.1568, 0.3719], ["O", "4a", 0.1918, 0.4883, 0.254], ["O", "4a", 0.1924, 0.8434, 0.2688]], "relaxed_in": "r²SCAN+rVV10", "starting_structure": "a measured one from the Crystallography Open Database"}, "values": {"filled_shells": {"Sm 5d": {"electrons_per_atom": 1.2, "centre_eV": -3.25, "lower_mark_eV": -6.6, "upper_mark_eV": -1.1}, "H 1s": {"electrons_per_atom": 0.4, "centre_eV": -6.6, "lower_mark_eV": -7.8, "upper_mark_eV": -3.6}, "Se 4p": {"electrons_per_atom": 2.1, "centre_eV": -4.59, "lower_mark_eV": -6.5, "upper_mark_eV": -1.1}, "O 2p": {"electrons_per_atom": 4.9, "centre_eV": -2.76, "lower_mark_eV": -6.5, "upper_mark_eV": -0.6}}, "shares_within_0.3_eV_of_the_valence_band_top_percent": {"O 2p": 77, "Se 4p": 11, "Sm 5d": 1, "the rest": 11}, "shares_within_0.3_eV_of_the_conduction_band_bottom_percent": {"Se 4p": 51, "O 2p": 22, "Sm 5d": 9, "H 1s": 1, "the rest": 17}, "shares_of_the_highest_filled_state_percent": {"O 2p": 74, "Se 4p": 12, "Sm 5d": 1, "the rest": 13}, "shares_of_the_lowest_empty_state_percent": {"Se 4p": 48, "O 2p": 19, "Sm 5d": 12, "H 1s": 2, "the rest": 18}}, "ground_state": {"method": "r²SCAN+rVV10", "program": "our DFT code", "energy_above_hull_meV_per_atom": 6, "magnetic_order_without_4f_moments": "none"}, "notes_on_the_results": {"notes": ["The remaining notes are on the crystal's structure and ground state.", "The crystal's relaxation moved far from the starting structure.", "Started from a learned potential's guess instead, DFT relaxes the crystal into another form, with space group P2_12_12_1 and 11.63 Å³ per atom, which is 16 meV per atom lower, and which the energy above the hull doesn't count."]}, "run_times": {"this_property": ["Our DFT code, r²SCAN+rVV10 single point with density of states (64 atoms, 48 k-points, 288-point k-mesh for the density of states): 3.9 min on 16 vCPUs (AMD EPYC)."]}}